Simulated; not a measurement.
{"formula": "CaCuBi", "space_group": "P6_3/mmc", "property": "band gap", "method": {"name": "HSE06, without phonons or spin–orbit coupling, but for the values that name the coupling", "program": "dft", "known_error": "In our tests on 80 compounds of Cu or Ag, HSE06 missed the measured gap by 0.35 eV on average, and was usually too narrow."}, "notes": ["The change that spin–orbit coupling makes to the gap is from HSE06 made self-consistent with it."], "caution": "Some of these results are doubtful; see the notes after them.", "values": {"band_gap_eV": 0.1, "gap_type": "indirect", "valence_top_at": "Γ", "conduction_bottom_at": "M", "least_direct_gap_eV": 0.4, "least_direct_gap_at": "Γ", "band_gap_with_spin_orbit_eV": 0.0}, "structure": {"cell": {"a": 4.537, "c": 8.201}, "sites": [["Ca", "2a", 0, 0, 0], ["Cu", "2c", "1/3", "2/3", 0.25], ["Bi", "2d", "1/3", "2/3", 0.75]], "relaxed_in": "r²SCAN+rVV10", "starting_structure": "a calculated one from the Materials Project"}, "ground_state": {"method": "r²SCAN+rVV10", "program": "dft", "energy_above_hull_meV_per_atom": 53, "band_gap_eV": 0.0, "band_gap_with_spin_orbit_eV": 0.0, "magnetic_order": "none"}, "notes_on_the_results": {"notes": ["With the coupling, any gap is under 0.05 eV.", "The remaining notes are on the crystal's structure and ground state.", "The ground state's bands, in r²SCAN+rVV10, touch or overlap only slightly, and that functional can close a real gap.", "Spin–orbit coupling takes the ground state's density of states at the Fermi level from 0.03 to 0.06 per eV per atom."]}, "run_times": {"this_property": ["HSE06 single point (6 atoms, 144 k-points): 13 s on 16 vCPUs (AMD EPYC).", "HSE06 single point with band energies (6 atoms, 144 k-points, bands at 3 k-points): 52 s on 16 vCPUs (Intel Xeon).", "HSE06+SOC single point (6 atoms, 144 k-points): 5.4 min on 16 vCPUs (AMD EPYC).", "Together these used 1.7 vCPU-hours."]}}